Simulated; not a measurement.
{"formula": "Ag3PuF8", "space_group": "C2/m", "property": "magnetic ground state among collinear orders", "method": {"name": "r²SCAN", "program": "dft", "known_error": "On compounds of Ce, Yb and the actinides in our tests, it told rightly whether a magnet has a net moment or is an antiferromagnet in 29 of 41, and gave moments to 30 of 43 that have no magnetic order."}, "notes": ["The moments are spins alone, and a site's is that within a sphere whose radius is about 0.4 of its atom's shortest bond.", "A label such as Ag1 counts that element's sites, in the structure's order.", "The values with spin–orbit coupling rest on a further run, with no atom moved and the spins started along c. All the others leave it out. A small change in an actinide's spin doesn't show that the coupling matters little.", "A partly filled 5f shell has several states in r²SCAN, and a calculation can end in one that is up to 0.1 eV per atom above the lowest, with another gap and another ranking of the magnetic orders. An order of the 5f electrons can distort a crystal far more here than it really does: in our tests it strained a cubic one by 3.5%.", "The moments on plutonium are the spins alone, without the orbital moment, which opposes the spin and is usually as large or larger. The real moments on plutonium, and their order, may be quite different, or they may vanish.", "Without a U, r²SCAN can turn an insulating oxide or halide with moments into a metal.", "r²SCAN can give a metal moments that are too large, or that the real one lacks, and can choose the wrong order."], "caution": "Some of these results are doubtful; see the notes after them.", "values": {"magnetic_order": "antiferromagnetic", "kind_of_order_is_decided_in_this_method": false, "net_moment_μB_per_formula_unit": 0.0, "site_moments_μB": {"Ag1": [0.15, -0.15], "Ag2": [0.25, -0.25], "Pu": [3.55, -3.55], "F3": [0.05, -0.05]}, "with_spin_orbit": {"sizes_of_spin_moments_μB": {"Ag": 0.2, "Pu": 3.38}}, "without_it_on_the_same_k_points": {"sizes_of_spin_moments_μB": {"Ag": 0.22, "Pu": 3.55}}, "list_of_orders": [{"order": "parallel spins", "energy_meV_per_magnetic_atom": 0}, {"order": "the ground state's order (spins opposed in all of the Pu–Pu pairs at 5.58 Å and none at 6.73 Å)", "energy_meV_per_magnetic_atom": 15.7}, {"order": "spins opposed in all of the Pu–Pu pairs at 5.58 Å and all at 6.73 Å", "energy_meV_per_magnetic_atom": 49}]}, "structure": {"cell": {"a": 7.93, "b": 7.852, "c": 6.624, "beta": 122.69}, "sites": [["Ag", "2a", 0, 0, 0], ["Ag", "4h", 0, 0.251, 0.5], ["Pu", "2b", 0, 0.5, 0], ["F", "4i", 0.1707, 0, 0.7429], ["F", "4i", 0.3753, 0, 0.2343], ["F", "8j", 0.0919, 0.2556, 0.2311]], "relaxed_in": "r²SCAN", "starting_structure": "a guess, made by putting other elements into another crystal's structure, and relaxing or resizing it with learned potentials"}, "ground_state": {"method": "r²SCAN", "program": "dft", "energy_above_hull_meV_per_atom": 21}, "notes_on_the_results": {"notes": ["By their coarse meshes of k-points, the list's energies can be several meV off.", "The crystal's relaxation began in space group I4/mmm with 12 atoms in the primitive cell, and didn't keep that symmetry.", "The magnetic order is undecided, since the states that were compared may fill their orbitals differently. The values are for the one that ends lowest. Spins are opposed in all of the Pu–Pu pairs at 5.58 Å and in none at 6.62 Å. The spins form alternating (010) layers, 3.9 Å apart. In the usual tetragonal axes of the undistorted crystal, they are (110) layers.", "This is the lowest state found from 19 collinear starts. The list's distances and energies, per Pu, are from rougher runs with fewer k-points, on one structure from earlier in the search, far from the final one. With the two compared states relaxed and with the full k-points, this state lies 84 meV per Pu below parallel spins.", "This order ends lower than in the list, after a relaxation that strains the crystal by up to 5.3% and shifts atoms by up to 0.29 Å.", "The starting structure's symmetry leaves electrons in a partly filled degenerate level, so strains that split it were tried too, and led to this state. Parallel spins weren't found with it split alike, so the difference between the two isn't a coupling of spins alone.", "Spin–orbit coupling, which the search of orders leaves out, splits an f shell's levels by itself, so the real crystal may gain nothing by distorting.", "The ground state's Fermi level lies about 0.2 eV below a gap of about 1.0 eV, with 2 holes between them for every 24 atoms. r²SCAN puts the filled 5f levels of plutonium too high and the empty ones too low, which can close a gap."]}}